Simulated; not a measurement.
{"formula": "Mg3Rh2Ag", "space_group": "Cmmm", "property": "electric field gradients and quadrupole couplings", "method": {"name": "r²SCAN", "program": "dft", "known_error": "In our tests on 74 crystals, 83 quadrupole couplings of various elements lay typically 10% from the measured ones, and within 25% four times in five, though small ones can be far off."}, "notes": ["The gradients are for atoms at rest. Vzz is the tensor's principal value of largest size. A coupling is the size of eQVzz/h, for the isotope's tabulated quadrupole moment Q (Stone, IAEA, INDC(NDS)-0833, 2021). A site's number counts its element's sites in the structure's order."], "caution": "Some of these results are doubtful; see the notes after them.", "values": {"sites": {"Mg1": {"Vzz_1e21_V_per_m2": 1.39, "asymmetry": 0.23, "Vzz_axis": "along a", "isotope": "25Mg", "quadrupole_coupling_size_MHz": 6.69, "highest_NQR_line_MHz": 1.99}, "Mg2": {"Vzz_1e21_V_per_m2": 0.54, "asymmetry": 0.78, "Vzz_axis": "along b", "isotope": "25Mg", "quadrupole_coupling_size_MHz": 2.59, "highest_NQR_line_MHz": 0.712}, "Rh": {"Vzz_1e21_V_per_m2": -1.3, "asymmetry": 0.74}, "Ag": {"Vzz_1e21_V_per_m2": 10.8, "asymmetry": 0.06}}}, "structure": {"cell": {"a": 4.404, "b": 13.197, "c": 3.213}, "sites": [["Mg", "2a", 0, 0, 0], ["Mg", "4i", 0, 0.3233, 0], ["Rh", "4j", 0, 0.1604, 0.5], ["Ag", "2c", 0.5, 0, 0.5]], "relaxed_in": "r²SCAN", "starting_structure": "a calculated one from the Alexandria database"}, "ground_state": {"method": "r²SCAN", "program": "dft", "energy_above_hull_meV_per_atom": 0, "magnetic_order": "none"}, "notes_on_the_results": {"notes": ["At Rh and Ag, a coarser mesh of k-points may change the gradient by up to a quarter, or by 0.04 × 10²¹ V/m² where it is small."]}, "run_times": {"this_property": ["r²SCAN single point with electric field gradients (6 atoms, 4,160 k-points): 17 s on 16 vCPUs (AMD EPYC).", "r²SCAN single point with electric field gradients (6 atoms, 1,950 k-points): 25 s on 4 vCPUs (AMD EPYC).", "Together these used 6.2 vCPU-minutes."]}}